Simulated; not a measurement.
{"conductor": "Ir (fcc)", "boundary": "Σ99 (771)[1-10] symmetric tilt boundary", "disorientation_deg": 11.5, "series": ["The resistance of grain boundaries in Ir (fcc): symmetric tilt about [1-10]", "The resistance of the Σ99 (771)[1-10] symmetric tilt boundary in cubic conductors"], "method": "Landauer transmission at zero bias between two semi-infinite perfect crystals, from plane-wave PAW DFT in our DFT code, in r²SCAN, PBEsol, LAK (the meta-GGA of Lebeda, Aschebrock and Kümmel) and PBEsol+SOC (with spin–orbit coupling), all on one structure. The junction's potential comes from a slab of 126 atoms, with about 15 Å or more of each crystal, k-points that span 38 Å or more, a Gaussian smearing of 0.1 eV and no search for lower electronic states. The program then solved that slab again with Fermi–Dirac occupations at 300 K, on k-points that it chose for an error of 1% in the resistance (211 inequivalent ones in r²SCAN, where the table of runs counts the first run's). Each crystal's potential comes from a bulk run of its own. The plane waves fade out smoothly around 570 eV in r²SCAN, 330 eV in PBEsol, 570 eV in LAK and 330 eV in PBEsol+SOC. The conductance per area, G, is averaged over the electrons' energies at 300 K, with the atoms at rest, and is summed over 381 inequivalent k-points in r²SCAN, which the program refined. With G₁ and G₂ the perfect crystals' ballistic conductances, the specific resistance is 1/G − (1/G₁ + 1/G₂)/2, a formula that takes the arriving electrons' directions to be randomised. 1 fΩ m² is 10⁻¹⁵ Ω m².", "structure_found_by": "The clean boundary is flat, ordered and at 0 K. 771 trials on interatomic potentials, ranked by the learned potential PET-MAD, proposed its forms. r²SCAN relaxed the best in a periodic bicrystal, whose boundaries are about 12 Å apart, and this is the lowest that ended soundly, or the simplest that ties with it. It was then set between two perfect crystals at r²SCAN's lattice, which were held at the offset of that bicrystal's grains, and r²SCAN relaxed the 19 Å between them again, in a slab with about 7 Å or more of each.", "tests": "On 15 ordered grain boundaries in 11 conductors, 25 Å of each crystal in the slab changed the resistance by at most 0.5%. Relaxing a region about 10 Å thicker around each of those boundaries changed its resistance by at most 2%. As a second code, SIESTA with TBtrans repeated 200 of our smaller ordered boundaries in PBEsol, on the same structures and by the same formula. Of those, 95 had a guest, and 183 were drawn at random. It gave no result on 2 more. Our DFT code's whole resistance differed from SIESTA's by a median 1.3%, and by at most 20%.", "lab_check": "This method missed its lab check. As a share of what measured polycrystals show for each boundary crossed, which is itself uncertain by up to twofold, the median resistance of clean coincidence boundaries was about 90% in Al, 20% in Cu and 20% in Ni. Against less certain measurements it was about 50% in Au and 80% in Mo. Aluminium's coherent twin resisted 9 times as much as in its one measurement, in each of two programs. Earlier studies by this method missed too, as real boundaries in bulk metals resisted more than the calculated ones.", "doubts": ["Some of these results are doubtful; see the notes after them."], "results": {"r²SCAN": {"specific_resistance_fOhm_m2": 0.422, "conductance_per_fOhm_m2": 1.086, "perfect_crystal's_ballistic_conductance_per_fOhm_m2": 2.0, "percent_of_channels_reflected": 45.8, "program's_estimate_of_the_k_sum's_error_in_the_conductance_percent": 0.8}, "PBEsol": {"specific_resistance_fOhm_m2": 0.412, "conductance_per_fOhm_m2": 1.104, "perfect_crystal's_ballistic_conductance_per_fOhm_m2": 2.02, "percent_of_channels_reflected": 45.4, "program's_estimate_of_the_k_sum's_error_in_the_conductance_percent": 0.8}, "LAK": {"specific_resistance_fOhm_m2": 0.444, "conductance_per_fOhm_m2": 1.051, "perfect_crystal's_ballistic_conductance_per_fOhm_m2": 1.97, "percent_of_channels_reflected": 46.7, "program's_estimate_of_the_k_sum's_error_in_the_conductance_percent": 0.8}, "PBEsol+SOC": {"specific_resistance_fOhm_m2": 0.454, "conductance_per_fOhm_m2": 1.027, "perfect_crystal's_ballistic_conductance_per_fOhm_m2": 1.92, "percent_of_channels_reflected": 46.6, "program's_estimate_of_the_k_sum's_error_in_the_conductance_percent": 0.9}}, "range_across_methods_as_percent_of_their_mean": 9.8, "resistivity_that_one_such_boundary_across_a_line_every_10_nm_would_add_uOhm_cm": {"r²SCAN": 4.22, "PBEsol": 4.12, "LAK": 4.44, "PBEsol+SOC": 4.54}, "copper_calculated_likewise": {"boundary": "Σ99 (771)[1-10] symmetric tilt boundary", "specific_resistance_fOhm_m2": {"r²SCAN": 0.082, "PBEsol": 0.081, "LAK": 0.0829}, "this_boundary's_over_that": {"r²SCAN": 5.1, "PBEsol": 5.1, "LAK": 5.4}}, "the_boundary": {"about": "In r²SCAN, for the clean boundary in the periodic bicrystal. A bond joins atoms within 3.28 Å. An atom is disturbed if its neighbours lie, as a root mean square, over a tenth of the shortest bond from their places in either grain.", "lattice_constants_A": [3.845, 3.845, 3.845], "energy_J_m2": 1.354, "excess_volume_A3_per_A2": 0.25, "repeat's_area_A2": 36.8, "the_boundary's_plane_is": "a mirror", "disturbed_atoms_per_nm2": 29.9, "net_bonds_missing_per_nm2": 19.0, "shortest_distances_A": {"bicrystal": {"Ir–Ir": 2.4}, "bulk": {"Ir–Ir": 2.72}}}, "its_electrons": {"method": "r²SCAN", "percent_reflected_at_0.15_eV_below_the_Fermi_level_at_it_and_0.15_eV_above": [47, 46, 45], "least_and_most_Bader_charge_e": {"between_the_crystals": {"Ir": [-0.03, 0.05]}, "in_the_lower_crystal": {"Ir": 0.0}}}, "structure": {"repeat_in_the_plane_A": [[2.7188, 0.0, 0.0], [-1.3594, 13.5259, 0.0]], "lower_crystal": {"fills_the_heights_below_A": 2.829, "vectors_A": [[-2.7188, 0.0, 0.0], [-1.3594, -13.5259, 0.0], [0.0, -3.8255, 0.3864]], "atoms_A": [["Ir", -0.68, 6.763, 6.114]]}, "atoms_between_A": [["Ir", -0.68, 10.308, 3.011], ["Ir", 2.039, 6.487, 3.429], ["Ir", 2.039, 2.675, 3.801], ["Ir", 0.68, 12.371, 4.17], ["Ir", 0.68, 8.537, 4.565], ["Ir", 0.68, 4.719, 4.962], ["Ir", 0.68, 0.902, 5.335], ["Ir", -0.68, 10.584, 5.686], ["Ir", -0.68, 6.755, 6.134], ["Ir", 2.039, 2.949, 6.512], ["Ir", 0.68, 12.645, 6.86], ["Ir", 0.68, 8.804, 7.283], ["Ir", 0.68, 4.972, 7.706], ["Ir", 0.68, 1.177, 8.051], ["Ir", -0.68, 10.881, 8.356], ["Ir", -0.68, 7.022, 8.865], ["Ir", 2.039, 3.183, 9.243], ["Ir", 0.68, 12.965, 9.54], ["Ir", 0.68, 9.098, 9.933], ["Ir", 0.68, 5.209, 10.374], ["Ir", 0.68, 1.49, 10.854], ["Ir", -0.68, 11.167, 10.96], ["Ir", 0.68, 13.105, 12.228], ["Ir", 2.039, 3.462, 12.228], ["Ir", 2.039, 6.367, 12.228], ["Ir", -0.68, 8.767, 12.228], ["Ir", -0.68, 11.167, 13.495], ["Ir", 0.68, 1.49, 13.601], ["Ir", 0.68, 5.209, 14.081], ["Ir", 0.68, 9.098, 14.522], ["Ir", 0.68, 12.965, 14.916], ["Ir", 2.039, 3.183, 15.213], ["Ir", -0.68, 7.022, 15.591], ["Ir", -0.68, 10.881, 16.099], ["Ir", 0.68, 1.177, 16.404], ["Ir", 0.68, 4.972, 16.749], ["Ir", 0.68, 8.804, 17.173], ["Ir", 0.68, 12.645, 17.596], ["Ir", 2.039, 2.949, 17.944], ["Ir", -0.68, 6.755, 18.321], ["Ir", -0.68, 10.584, 18.77], ["Ir", 0.68, 0.902, 19.12], ["Ir", 0.68, 4.719, 19.494], ["Ir", 0.68, 8.537, 19.891], ["Ir", 0.68, 12.371, 20.285], ["Ir", 2.039, 2.675, 20.655], ["Ir", 2.039, 6.487, 21.027], ["Ir", -0.68, 10.308, 21.444]], "upper_crystal": {"fills_the_heights_above_A": 21.626, "vectors_A": [[2.7188, 0.0, 0.0], [1.3594, 13.5259, 0.0], [0.0, 3.8255, 0.3864]], "atoms_A": [["Ir", -0.68, 6.763, 18.342]]}}, "notes_on_the_results": {"doubts": ["In PBEsol+SOC: the program didn't reach its target for the k-points."]}, "run_times": ["r²SCAN relaxation between two leads, in our DFT code (84 atoms): 14 s on one H200.", "r²SCAN transmission in our DFT code (126 atoms): 695 s on one H200.", "PBEsol transmission in our DFT code (126 atoms): 287 s on one H200.", "LAK transmission in our DFT code (126 atoms): 739 s on one H200.", "PBEsol+SOC transmission in our DFT code (126 atoms): 592 s on one H100."]}